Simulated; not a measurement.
{"formula": "AgGaS2", "space_group": "I-42d", "property": "point defect", "of": {"defect": "N on S's site"}, "method": {"name": "r²SCAN supercell at one k-point, searched from several starting structures in PBEsol, corrected for its size, and set against HSE06's band edges", "program": "VASP 6.6.1, with our DFT code for the band edges and the permittivity, and pydefect 0.10.1 for the correction", "known_error": "Twenty-four acceptors' levels were 0.26 eV from measured ones on average, and mostly too deep; formation energies were 0.5 eV off for Schottky and Frenkel pairs, nearly all in halides, and a like calculation of neutral oxygen vacancies was 0.8 eV off."}, "notes": ["Charges from +3 to −1 were calculated, in a supercell of 48 atoms whose images lie 10.5 Å apart. There, at one mean-value k-point, away from Γ, VASP relaxed 13 defect structures with PBEsol, and then, with r²SCAN, the best at each charge that the defect held. A relaxation stops, often at its first step in the second functional, once it is predicted to gain under 4 meV more in the first or 8 meV in the second, and that gain is counted. One that runs out of steps may have up to 50 meV left. The size correction (after Kumagai and Oba) uses a static permittivity of 9.0 to 9.1 by axis.", "N₂ is taken as no richer than at 1000 K and 1 bar, and all else is at 0 K.", "Only the nearest neighbours are listed, so longer bonds may be left out.", "The remaining notes are on the crystal's structure and ground state.", "r²SCAN puts Cu's and Ag's filled d levels too high, so such a compound's gap is typically 0.6 to 1.1 eV too narrow, and can close."], "caution": "Some of these results are doubtful; see the notes after them.", "values": {"host_band_gap_eV": 2.25, "stable_charges": [0, -1], "transition_levels": [{"charges": "0/-1", "above_valence_band_eV": 0.71, "below_conduction_band_eV": 1.54}], "formation_energy_with_fermi_level_at_valence_band_top_eV": {"+2": 3.47, "+1": 3.62, "0": 2.81, "-1": 3.52}, "formation_energy_with_fermi_level_in_mid_gap_eV": 2.4, "growth_for_these_energies": {"favours_the_defect": "most", "chemical_potentials_from_elements_at_0_K_eV": {"N": -1.03, "S": -0.98}, "in_equilibrium_with": ["elemental Ag", "N₂ gas at 1000 K and 1 bar", "solid GaS from the Materials Project"]}, "unpaired_electrons": {"0": 1, "-1": 0}, "capture_of_a_carrier": {"charge_before": 0, "captures": "electron", "zero_phonon_line_eV": 1.54, "relaxation_energy_eV": 0.17, "mean_phonon_energy_meV": 42, "huang_rhys_factor": 4.2, "classical_barrier_to_nonradiative_capture_eV": 2.67, "emission_peak_if_radiative_eV": 1.37, "emission_width_at_300_K_eV": 0.25}}, "structure": {"cell": {"a": 5.756, "c": 10.391}, "sites": [["Ag", "4a", 0, 0, 0], ["Ga", "4b", 0, 0, 0.5], ["S", "8d", 0.2893, 0.25, 0.125]], "relaxed_in": "r²SCAN", "starting_structure": "a measured one from the Crystallography Open Database"}, "ground_state": {"method": "r²SCAN", "program": "our DFT code", "energy_above_hull_meV_per_atom": 0, "magnetic_order": "none"}, "notes_on_the_results": {"notes": ["Aligned by the mean electrostatic potential, HSE06's valence-band top lies 0.49 eV below r²SCAN's, and its conduction-band bottom 0.22 eV above r²SCAN's, whose gap is 1.55 eV with the supercell's settings. Unless it is said below, a deep level stays put while those edges move, so its depth changes by that edge's shift.", "No positive state was found to be stable in the gap (though the crossing (+2/0) lies only 0.33 eV inside the valence band).", "At a charge of −1, it has 2 Ga at 1.87 Å and 2 Ag at 2.25 Å, where S had 2 Ga at 2.29 Å and 2 Ag at 2.56 Å. At a charge of 0, with one unpaired electron and 50% of the atoms' spin on one N and one Ag, it has 2 Ga at 1.91 Å and 2 Ag at 2.23 Å, where S had 2 Ga at 2.29 Å and 2 Ag at 2.56 Å.", "At a charge of 0 the defect can capture an electron from the conduction-band bottom, which frees 1.54 eV. The atoms then move, by 2.0 amu^½ Å in mass-weighted distance, and give 0.17 eV to phonons, so the emission peaks at 1.37 eV. Of that relaxation, 0.09 eV is the correction for the cell's size, mostly for the ions' polarisation beyond it. The motion and its forces are only those within the cell. By the forces that set off that motion, the phonons' mean energy is 42 meV, and so the Huang–Rhys factor is 4.2. That makes the band 0.20 eV wide at half its height in the cold, and 0.25 eV at 300 K. The two states' parabolas cross 2.7 eV up, which is the classical barrier to capture without light. Any error in HSE06's gap passes into these energies. Stiff modes rule the phonons' mean energy, so the Huang–Rhys factor is a lower bound. In our tests in GaN, this method's emission peaks were 0.15 to 0.9 eV too low.", "With the Fermi level at the valence-band top, the formation energy is 4.74 eV at a charge of +3. By these runs that charge is never stable, and in a larger cell the defect may not keep it."]}, "run_times": {"this_property": ["Our DFT code, r²SCAN single point (8 atoms, 75 k-points): 6 s on 4 vCPUs (AMD EPYC).", "Our DFT code, HSE06 single point with band energies (8 atoms, 75 k-points, bands at 1 k-point): 32 s on 16 vCPUs (AMD EPYC).", "Our DFT code, r²SCAN single point with band energies (8 atoms, 5×5×5 k-mesh, bands at 4 k-points): 8 s on 4 vCPUs (AMD EPYC).", "Our DFT code, r²SCAN DFPT Γ-point phonons, permittivity and Born charges with their ground state (8 atoms, 5×5×5 k-mesh, further k-points of its own for the field's response): 34 s on 16 vCPUs (AMD EPYC).", "pydefect, finite-size charge corrections, 21 runs: 2 to 3 s each on 4 vCPUs (AMD EPYC), summing to 49 s.", "Its runs, timed or not, include those on the perfect crystal, and any on an element, but not those behind its hull of competing phases."]}}